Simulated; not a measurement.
{"reaction": "[VOF₂(OH)(H₂O)]⁻ + H₂O + H⁺ + e⁻ ⇌ [VF₂(OH)₂(H₂O)₂]⁻", "what": "Reduction of V(IV) with 2 × fluoride, at a net charge of −1, to V(III), with a proton for each electron", "ligand": {"name": "fluoride", "as_a_neutral_molecule": "HF", "SMILES_without_its_movable_protons,_and_with_its_donors_numbered": "[F-:1]"}, "about": "An equilibrium in water at 25 °C and infinite dilution, of the sort that decides what wet etches, cleans and polishes dissolve and keep in solution. A complex here has one central atom, and is given in its lowest form found, with whatever number of bound waters that has. Ions and ligands are crossed to fill series, so many of these species would really precipitate, polymerise or react further, or form too slowly to be seen, and none of that is considered.", "series": ["Reduction of M(IV) with 2 × fluoride, at a net charge of −1, to M(III), with a proton for each electron", "Reduction of V(IV) with 2 × L, at a net charge of −1, to V(III), with a proton for each electron", "Reduction of V(IV) with n × fluoride, at a net charge of +1 − n, to V(III), with a proton for each electron", "Reduction of V(IV) with 2 × fluoride, at a net charge of q, to V(III), with a proton for each electron"], "method": {"solvent": "There are two models of the water, both inside a continuum. The fuller one gives each solute 12 explicit outer waters, beyond any that are bound to its centre. The other has no outer waters. The continuum has no hydrogen bonds, and hydrates small or highly charged ions too weakly, so without outer waters a reaction that neutralises charge is often too favourable by many powers of ten.", "structures": "The learned potential OrbMol-v2, with a cheap continuum and corrections from DFT, searched the number of bound waters, the donors, the protons' places, the shape and the conformation. The lowest forms were then relaxed in B3LYP-D4 by PySCF, in C-PCM water with SMD's radii, with def2-SVP on H to F, def2-TZVP on heavier atoms (less the main groups' f functions), and diffuse functions on N, chalcogens and halogens. They were ranked by their free energy in ωB97M-V, the main method, less 8 kJ/mol for each bound water, which is our estimate of its gain from outer waters. The lowest was given outer waters, as were any close second and any likely form with one or two more bound waters, which may last only among outer ones. The lowest of those was then taken, by that method and the potential's vibrations, or by DFT's own where those were in doubt. It's used in every method. The model with no outer waters uses the form from which that cluster was begun, which needn't be its own lowest. Except under its clusters, a species is described below as it is with no outer waters.", "outer_waters": "The learned potential searched about 250 arrangements of the outer waters on that form, and B3LYP-D4 relaxed the whole of the likeliest cluster in which the solute keeps its protons and ligands. Its vibrations are from one-sided differences of DFT's forces, less the potential's estimate of their anharmonic error. A solute X has the chemical potential of X(H₂O)₁₂, less that of (H₂O)₁₂ at a twelfth of the liquid's concentration. One minimum so stands for the liquid's many arrangements. Bound waters may come off as it relaxes, which leaves more than 12 outer ones, and those further ones are subtracted at water's own chemical potential. The solute's conformation isn't searched again among the waters, so it may keep an inner hydrogen bond that they would really open. A free ligand, or an ion with only water's ligands, usually has the mean of two or three independent searches. Any CCSD(T) value with outer waters is ωB97M-V's, plus what CCSD(T) changes in the reaction without them, in which each proton is for this counted as H₃O⁺ less H₂O. There is none if a species has another form among the waters.", "free_energies": "All methods share the terms for nuclear motion: a rigid rotor with B3LYP-D4's unscaled harmonic vibrations, from differences of its forces, with Grimme's free-rotor entropy for modes under about 100 cm⁻¹. Small imaginary wavenumbers, which waters' nearly free turns often give, count as real. The terms include the spin's multiplicity and the symmetry number, which for a complex and its clusters is that of its donors on the nearest ideal polyhedron, halved if it's chiral and its ligand isn't. A linear complex has the whole molecule's, if that is larger. Other forms, conformers and orbital degeneracy aren't counted. Solutes are at 1 mol/L, and water is the pure liquid.", "stand_ins": "So it searched again, with a closed-shell element standing in for the centre, for the forms and outer waters of [VOF₂(OH)(H₂O)]⁻, and for the forms and outer waters of [VF₂(OH)₂(H₂O)₂]⁻. DFT relaxed both results with the real element, and the second was taken if it was clearly lower or a new form.", "energies": "Final energies are single points by PySCF, in the def2-TZVPD basis with density fitting, in SMD's continuum of water at 25 °C, with SMD18's radii for Br and I and at least 2 Å for each metal. Elements past Kr have def2's scalar-relativistic core potentials, and there is no other relativity, no spin–orbit coupling and no counterpoise correction. The second continuum is C-PCM, with 1.2 times the van der Waals radii (1.32 Å for H, and at least 2.4 Å for metals) and no surface tensions. The values in a vacuum are on the same structures. There most ions with two or more negative charges don't bind their last electrons, which only the basis holds in. Open shells are unrestricted. Several fillings of the centre's open shell were tried where its levels lie close.", "water": "With outer waters, a water molecule's chemical potential is the step from (H₂O)₁₂ to (H₂O)₁₃, by the means of about 16 searches of each. Without them, it's that of one molecule in the continuum, at 55.34 mol/L.", "electrons": "The electron is at the standard hydrogen electrode, with H₂ gas at 1 bar calculated in the same method.", "properties": "Charges, spins and Wiberg's bond orders are of ωB97M-V's orbitals in SMD, in intrinsic atomic orbitals that are built on the free atoms' Hartree–Fock orbitals. The frontier levels are that calculation's too, where the lowest empty one is often a diffuse state, and the dipole is about the centre of mass.", "tests": "Of 464 species that were searched again with twice the starts, 13 came out over 14 kJ/mol lower with outer waters, which is 2.5 powers of ten in a constant, and 13 as much higher. The largest fall was 25 kJ/mol. Of 925 searches of outer waters on ions that had several, 1 ended over 25 kJ/mol above their middle one, or the lower of two. Such a stray is left out, but wouldn't be noticed in a complex with a ligand, which nearly always has only one. In 189 reactions with no outer waters, ωB97M-V/def2-QZVPPD was 2.9 kJ/mol from the main method on average (4.2% of their free energies' mean size). In 189 reactions with no outer waters, ωB97M-V by Psi4 was 0.9 kJ/mol from the main method on average (1.3% of their free energies' mean size).", "runs": "The runs below include those on rival forms, whose warnings needn't apply to the forms that are used."}, "results": [{"model": "with 12 outer waters", "equation": "[VOF₂(OH)(H₂O)]⁻ + H₂O + H⁺ + e⁻ ⇌ [VF₂(OH)₂(H₂O)₂]⁻", "known_error": "Against 76 potentials that were measured, or follow from measured constants, ωB97M-V's values with 12 outer waters were 0.20 V off on average (34% of their mean size), with a mean error of +0.12. The other methods' average misses were: PBE0-D3(BJ) 0.19, r²SCAN-D4 0.31, CCSD(T) 0.08 (on 12). Between like-charged cases that differ only in the ion or the ligand, the 104 changes were off by 35% of their measured mean size, and 96% of the 83 of 0.2 V or more had the right sign. Within one oxidation state, the 46 changes were off by 14% of their measured mean size, and 100% of the 35 of 0.2 V or more had the right sign. The check of ωB97M-V, whose marks were 0.3 V, 50% and 85%, was passed. For the 6 with this case's charges, the mean error was +0.17, with a standard deviation of 0.39. For the 3 with this ion, the mean error was +0.43. Too few have this ligand to give an error for those.", "scatter": "Independent searches of one solute's outer waters scatter by about 6 kJ/mol, which here is a standard deviation of about 0.08 in the value.", "standard potential against the hydrogen electrode, in V": {"ωB97M-V": 0.46, "PBE0-D3(BJ)": 0.24, "r²SCAN-D4": -0.16}, "agreement": "The 3 methods differ in sign, and span 0.62, or 135% of ωB97M-V's value. They share the structures and the model of the water, whose errors aren't in that spread."}, {"model": "with no outer waters", "equation": "[VOF₂(OH)(H₂O)]⁻ + H₂O + H⁺ + e⁻ ⇌ [VF₂(OH)₂(H₂O)₂]⁻", "known_error": "Against 76 potentials that were measured, or follow from measured constants, ωB97M-V's values with no outer waters were 0.47 V off on average (83% of their mean size), with a mean error of +0.43. The other methods' average misses were: PBE0-D3(BJ) 0.36, r²SCAN-D4 0.27, LC-ωPBE-D3(BJ) 0.44, CCSD(T) 0.29 (on 12). Between like-charged cases that differ only in the ion or the ligand, the 104 changes were off by 29% of their measured mean size, and 99% of the 83 of 0.2 V or more had the right sign. Within one oxidation state, the 46 changes were off by 18% of their measured mean size, and 100% of the 35 of 0.2 V or more had the right sign. The check of ωB97M-V, whose marks were 0.3 V, 50% and 85%, was missed. For the 6 with this case's charges, the mean error was +0.29, with a standard deviation of 0.45. For the 3 with this ion, the mean error was +0.51. Too few have this ligand to give an error for those.", "standard potential against the hydrogen electrode, in V": {"ωB97M-V": 0.15, "PBE0-D3(BJ)": -0.05, "r²SCAN-D4": -0.44, "LC-ωPBE-D3(BJ)": 0.07}, "agreement": "The 4 methods differ in sign, and span 0.59, or 393% of ωB97M-V's value. They share the structures and the model of the water, whose errors aren't in that spread.", "in_another_continuum": {"ωB97M-V in C-PCM": 0.1}}], "change_per_unit_of_pH_V": -0.059, "free_energy's_parts_kJ_per_mol, with H₂ as the reductant": {"ωB97M-V energy in a vacuum": -23.5, "ωB97M-V SMD solvation": -39.5, "B3LYP-D4 nuclear motion, with spin and symmetry": 48.9, "total with no outer waters": -14.1, "ωB97M-V change to the model with outer waters": -30.4, "total with 12 outer waters": -44.5}, "species": [{"species": "[VOF₂(OH)(H₂O)]⁻", "spin": "doublet", "spins_tried": ["doublet"], "ωB97M-V_⟨S²⟩": 0.76, "coordination_number": 5, "shape": "distorted trigonal bipyramidal", "opposite_each_other": ["F and H₂O"], "bonds_to_the_centre": [{"donor": "F", "B3LYP-D4_lengths_Å": [1.88, 1.89], "ωB97M-V_bond_orders": [0.5, 0.51]}, {"donor": "O", "B3LYP-D4_lengths_Å": [1.615], "ωB97M-V_bond_orders": [1.85]}, {"donor": "OH", "B3LYP-D4_lengths_Å": [1.888], "ωB97M-V_bond_orders": [0.65]}, {"donor": "H₂O", "B3LYP-D4_lengths_Å": [2.138], "ωB97M-V_bond_orders": [0.26]}], "ωB97M-V_charges_e": {"V": 1.48, "F, on average": -0.67, "H₂O": 0.15, "OH": -0.57, "O": -0.71}, "ωB97M-V_spin_on_the_centre": 1.06, "most_positive_proton": {"on": "O", "ωB97M-V_charge_e": 0.434, "B3LYP-D4_bond_length_Å": 0.972}, "ωB97M-V_levels_eV": {"highest filled": -9.043, "lowest empty": 0.813}, "ωB97M-V_dipole_D": 7.79, "ωB97M-V_SMD_solvation_energy_kJ_per_mol": -313.0, "B3LYP-D4_zero_point_energy_kJ_per_mol": 116.7, "symmetry_number": 0.5, "searched": {"relaxations by the learned potential": 264, "constitutions ranked by DFT": 16, "forms that DFT began to relax": 12}, "B3LYP-D4_harmonic_wavenumbers_cm⁻¹": "85 119 171 207 222 231 263 281 314 373 427 486 530 570 618 726 978 1563 3741 3788 3817", "B3LYP-D4_atoms_Å": "V 0.000 0.000 0.000; F 1.078 1.552 0.043; F 1.487 -1.006 0.559; O -0.685 -1.934 -0.602; O -0.557 0.465 -1.743; O -1.110 0.287 1.137; H -1.008 -1.983 -1.517; H -0.015 -2.631 -0.511; H -0.276 1.359 -1.993", "forms_compared_with_outer_waters": {"about": "Each is from its own search, and as DFT left it. Their free energies are by ωB97M-V and the learned potential's vibrations, and are unsure by about 10 kJ/mol. ", "forms": [{"form": "[VOF₂(OH)(H₂O)]⁻", "spin": "doublet", "shape": "trigonal bipyramidal", "donors": {"F": 2, "H₂O": 1, "OH": 1, "O": 1}, "free_energy_kJ_per_mol": 0}, {"form": "[VOF₂(OH)(H₂O)₂]⁻", "spin": "doublet", "shape": "octahedral", "donors": {"F": 2, "H₂O": 2, "OH": 1, "O": 1}, "free_energy_kJ_per_mol": 24}]}, "its_clusters_with_outer_waters": [{"hydrogen_bonds_given_to_the_outer_waters": 3, "hydrogen_bonds_taken_from_them": 7, "ωB97M-V_charge_on_them_e": -0.2, "B3LYP-D4_bonds_to_the_centre_Å": {"F": [1.881, 1.9], "O": [1.631], "OH": [1.882], "H₂O": [2.066]}, "ωB97M-V_chemical_potential_less_that_with_no_outer_waters_kJ_per_mol": -22.0}], "the_first_cluster's_B3LYP-D4_atoms_Å": "V 0.000 0.000 0.000; F 0.413 1.820 0.358; F 1.833 -0.354 0.232; O 0.022 -1.820 -0.976; O -0.998 0.551 -1.497; O -0.928 -0.399 1.280; H -0.876 -2.143 -1.246; H 0.400 -2.560 -0.420; H -1.115 1.517 -1.643; O -4.339 2.356 -1.848; H -5.135 2.481 -2.385; H -4.211 1.379 -1.763; O -3.580 -0.236 -1.290; H -2.632 0.058 -1.371; H -3.753 -0.176 -0.324; O -1.679 3.225 -2.119; H -2.635 3.006 -2.139; H -1.542 3.607 -1.223; O -1.327 3.866 0.591; H -0.712 3.099 0.604; H -2.219 3.491 0.786; O 2.307 -2.130 2.259; H 1.617 -1.826 2.892; H 2.264 -1.462 1.542; O -1.921 -3.118 1.370; H -2.235 -3.151 0.443; H -1.623 -2.191 1.463; O 0.741 -3.798 0.688; H 1.321 -3.305 1.318; H -0.164 -3.723 1.067; O -3.905 2.870 0.902; H -4.155 2.794 -0.043; H -3.833 1.936 1.200; O -2.501 -2.743 -1.385; H -2.778 -3.307 -2.123; H -3.044 -1.917 -1.440; O -3.606 0.164 1.479; H -4.036 -0.360 2.172; H -2.647 -0.057 1.524; O 0.150 -1.141 3.753; H -0.404 -1.858 4.097; H -0.294 -0.859 2.923; O -1.160 -0.700 -3.914; H -1.072 -0.257 -3.032; H -1.468 -1.592 -3.697"}, {"species": "[VF₂(OH)₂(H₂O)₂]⁻", "spin": "triplet", "spins_tried": ["triplet"], "ωB97M-V_⟨S²⟩": 2.007, "coordination_number": 6, "shape": "distorted octahedral", "opposite_each_other": ["F and H₂O", "F and OH", "H₂O and OH"], "bonds_to_the_centre": [{"donor": "F", "B3LYP-D4_lengths_Å": [1.94, 1.953], "ωB97M-V_bond_orders": [0.44, 0.43]}, {"donor": "OH", "B3LYP-D4_lengths_Å": [1.906, 1.922], "ωB97M-V_bond_orders": [0.68, 0.62]}, {"donor": "H₂O", "B3LYP-D4_lengths_Å": [2.197, 2.285], "ωB97M-V_bond_orders": [0.22, 0.18]}], "ωB97M-V_charges_e": {"V": 1.45, "F, on average": -0.73, "OH, on average": -0.6, "H₂O, on average": 0.11}, "ωB97M-V_spin_on_the_centre": 1.95, "most_positive_proton": {"on": "O", "ωB97M-V_charge_e": 0.428, "B3LYP-D4_bond_length_Å": 0.971}, "ωB97M-V_levels_eV": {"highest filled": -8.131, "lowest empty": 0.722}, "ωB97M-V_dipole_D": 11.32, "ωB97M-V_SMD_solvation_energy_kJ_per_mol": -383.3, "B3LYP-D4_zero_point_energy_kJ_per_mol": 202.8, "symmetry_number": 0.5, "searched": {"relaxations by the learned potential": 264, "constitutions ranked by DFT": 14, "forms that DFT began to relax": 12}, "other_forms": [{"form": "[VF₂(OH)₂(H₂O)]⁻", "spin": "triplet", "shape": "trigonal bipyramidal", "donors": {"F": 2, "OH": 2, "H₂O": 1}, "free_energy_above_it_with_no_outer_waters_kJ_per_mol": {"ωB97M-V": -9.9, "PBE0-D3(BJ)": -16.6, "r²SCAN-D4": -10.4, "LC-ωPBE-D3(BJ)": -15.3}}, {"form": "[VF₂(OH)₂]⁻", "spin": "triplet", "shape": "tetrahedral", "donors": {"F": 2, "OH": 2}, "free_energy_above_it_with_no_outer_waters_kJ_per_mol": {"ωB97M-V": 6.2, "PBE0-D3(BJ)": -5.1, "r²SCAN-D4": 11.7, "LC-ωPBE-D3(BJ)": -1.9}}], "B3LYP-D4_harmonic_wavenumbers_cm⁻¹": "79 92 119 136 151 152 166 194 198 214 227 236 273 297 315 396 407 442 448 503 516 547 567 658 690 1558 1566 3752 3755 3789 3792 3830 3834", "B3LYP-D4_atoms_Å": "V 0.000 0.000 0.000; F -0.003 -0.089 -1.951; F -0.584 1.847 0.108; O -0.132 -1.898 0.269; O -2.280 -0.136 -0.067; O -0.023 0.116 2.194; O 1.880 0.301 0.076; H -0.443 -2.378 -0.513; H -2.671 -0.759 0.566; H 2.286 0.263 -0.803; H -0.428 -0.648 2.635; H -2.607 0.741 0.194; H -0.508 0.891 2.521", "forms_compared_with_outer_waters": {"about": "Each is from its own search, and as DFT left it. Their free energies are by ωB97M-V and the learned potential's vibrations, and are unsure by about 10 kJ/mol. ", "forms": [{"form": "[VF₂(OH)₂(H₂O)₂]⁻", "spin": "triplet", "shape": "octahedral", "donors": {"F": 2, "OH": 2, "H₂O": 2}, "free_energy_kJ_per_mol": 0}, {"form": "[VF₂(OH)₂(H₂O)]⁻", "spin": "triplet", "shape": "trigonal bipyramidal", "donors": {"F": 2, "OH": 2, "H₂O": 1}, "free_energy_kJ_per_mol": 16}]}, "its_clusters_with_outer_waters": [{"hydrogen_bonds_given_to_the_outer_waters": 4, "hydrogen_bonds_taken_from_them": 7, "ωB97M-V_charge_on_them_e": -0.3, "B3LYP-D4_bonds_to_the_centre_Å": {"F": [1.94, 2.008], "OH": [1.916, 1.947], "H₂O": [2.104, 2.206]}, "ωB97M-V_chemical_potential_less_that_with_no_outer_waters_kJ_per_mol": -43.3}], "the_first_cluster's_B3LYP-D4_atoms_Å": "V 0.000 0.000 0.000; F -0.309 -0.168 -1.978; F -0.343 1.907 -0.095; O -0.159 -1.936 0.129; O -2.183 0.019 0.318; O 0.217 0.167 2.087; O 1.905 0.116 -0.165; H -0.109 -2.369 -0.737; H -2.481 -0.817 0.760; H 2.290 -0.055 -1.050; H -0.183 -0.541 2.652; H -2.457 0.747 0.897; H -0.012 1.041 2.500; O 1.116 1.501 -3.476; H 0.518 0.895 -2.975; H 1.219 2.270 -2.869; O -2.124 -1.892 -2.810; H -2.586 -1.457 -3.542; H -1.460 -1.229 -2.489; O -3.856 -3.157 -1.089; H -3.835 -4.089 -1.351; H -3.233 -2.703 -1.710; O 1.311 -3.096 2.055; H 0.783 -2.744 1.287; H 2.088 -2.492 2.069; O -2.505 -2.505 1.242; H -3.068 -2.843 0.507; H -1.595 -2.448 0.836; O 3.100 2.421 0.377; H 4.049 2.246 0.458; H 2.665 1.530 0.222; O 1.884 3.949 2.276; H 2.365 3.379 1.622; H 2.522 4.110 2.987; O -0.303 2.582 3.157; H 0.496 3.102 2.880; H -0.268 2.561 4.125; O 3.313 -1.145 1.758; H 4.119 -1.485 1.340; H 2.820 -0.679 1.026; O 1.260 3.481 -1.498; H 0.593 2.961 -0.985; H 2.085 3.296 -1.006; O -0.719 -1.954 3.539; H 0.028 -2.467 3.139; H -1.497 -2.230 3.021; O 3.170 -0.152 -2.735; H 2.519 0.501 -3.099; H 4.009 0.331 -2.686"}], "run_times": ["a search by a learned potential (OrbMol-v2, with a cheap continuum), with single points and forces by B3LYP-D4 in C-PCM water in PySCF, 2 runs (12 to 13 atoms): 197 to 225 s each on 8 vCPUs (AMD EPYC, Intel Xeon).", "relaxation of the likeliest forms by B3LYP-D4 in C-PCM water, in PySCF, 4 runs (12 to 13 atoms): 274 to 404 s each on 8 vCPUs (AMD EPYC, Intel Xeon).", "a search by a learned potential (OrbMol-v2, with a cheap continuum and a closed-shell stand-in for the centre), with single points and forces by B3LYP-D4 in C-PCM water in PySCF, 2 runs (12 to 13 atoms): 131 to 199 s each on 8 vCPUs (AMD EPYC, Intel Xeon).", "a search by a learned potential (OrbMol-v2, with a cheap continuum), with single points by B3LYP-D4 in C-PCM water in PySCF (3 atoms): 18 s on 8 vCPUs (AMD EPYC).", "relaxation of the likeliest forms by B3LYP-D4 in C-PCM water, in PySCF (3 atoms): 17 s on 4 vCPUs (AMD EPYC).", "vibrations by B3LYP-D4 in C-PCM water, in PySCF, 5 runs (2 to 10 atoms): 5 to 327 s each on 4 vCPUs (AMD EPYC).", "def2-TZVPD single points in PySCF, in four functionals in SMD water, and in ωB97M-V also in C-PCM and a vacuum, 11 runs (2 to 13 atoms): 5 to 381 s each on 4 vCPUs (AMD EPYC).", "a search for forms with more bound waters by a learned potential (OrbMol-v2, with a cheap continuum), with single points by B3LYP-D4 in C-PCM water in PySCF (12 atoms): 33 s on 8 vCPUs (Intel Xeon).", "a search of outer waters by a learned potential (OrbMol-v2, with a cheap continuum), 4 runs (45 to 49 atoms): 519 to 873 s each on 32 vCPUs (AMD EPYC, Intel Xeon).", "relaxation with outer waters by B3LYP-D4 in C-PCM water, in PySCF, 8 runs (45 to 49 atoms): 881 to 1,895 s each on 16 vCPUs (AMD EPYC, Intel Xeon).", "a search of outer waters by a learned potential (OrbMol-v2, with a cheap continuum), with a closed-shell stand-in for the centre, 4 runs (45 to 49 atoms): 1,023 to 1,544 s each on 32 vCPUs (AMD EPYC).", "def2-TZVPD single points in PySCF, in three functionals in SMD water, 4 runs (45 to 49 atoms): 948 to 1,075 s each on 16 vCPUs (AMD EPYC).", "vibrations with outer waters by B3LYP-D4 in C-PCM water, in PySCF, 5 runs (45 to 49 atoms): 1,323 to 1,484 s each on 32 vCPUs (AMD EPYC, Intel Xeon).", "vibrations by B3LYP-D4 in C-PCM water, in PySCF (13 atoms): 165 s on 16 vCPUs (AMD EPYC).", "relaxation by B3LYP-D4 in C-PCM water, in PySCF (2 atoms): 17 s on 4 vCPUs (AMD EPYC)."]}